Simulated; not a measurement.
{"formula": "RuAl2", "space_group": "Fddd", "property": "point defect", "of": {"defect": "C on Al's site"}, "method": {"name": "DD-RSH-CAM supercell at one k-point, with the atoms held where r²SCAN left them after a search in PBEsol, and corrected for its size", "program": "VASP 6.6.1, with our DFT code for the band gap and the permittivities, our DFT code for the step to the valence-band top, and pydefect 0.10.1 for the correction", "known_error": "Seventeen donors' levels were 0.19 eV from measured ones on average, but the six deeper than 0.1 eV were 0.4 off and the worst 1.7. Any check of this hybrid's levels against measurement, here or in the notes, used r²SCAN's step from the supercell's highest filled level to the valence-band top. None was repeated with the hybrid's own step, which is used here. That step is calculated in our DFT code, and is taken to be the same in VASP."}, "notes": ["Charges from +1 to −3 were calculated, in a supercell of 72 atoms whose images lie 9.9 Å apart. There, at one mean-value k-point, away from Γ, VASP relaxed 21 defect structures with PBEsol, and then, with r²SCAN, the best at each charge that the defect held. A relaxation stops, often at its first step in the second functional, once it is predicted to gain under 4 meV more in the first or 8 meV in the second, and that gain is counted. One that runs out of steps may have up to 50 meV left. The size correction (after Kumagai and Oba) uses a static permittivity of 31 to 59 by axis.", "Only the nearest neighbours are listed, so longer bonds may be left out.", "The remaining notes are on the crystal's structure and ground state.", "In an intermetallic compound, boride, carbide or silicide of a transition metal, the gap in r²SCAN can be too wide as well as too narrow."], "caution": "Some of these results are doubtful; see the notes after them.", "structure": {"origin_choice": 2, "cell": {"a": 4.707, "b": 7.979, "c": 8.783}, "sites": [["Ru", "8a", 0.125, 0.125, 0.125], ["Al", "16f", 0.125, 0.454, 0.125]], "relaxed_in": "r²SCAN", "starting_structure": "a calculated one from the Materials Project"}, "values": {"host_band_gap_eV": 0.36, "stable_charges": [0, -1, -2], "further_charges_may_be_stable": true, "transition_levels": [{"charges": "0/-1", "above_valence_band_eV": null, "below_conduction_band_eV": null}, {"charges": "-1/-2", "above_valence_band_eV": 0.13, "below_conduction_band_eV": 0.24}]}, "ground_state": {"method": "r²SCAN", "program": "our DFT code", "energy_above_hull_meV_per_atom": 0, "magnetic_order": "none"}, "notes_on_the_results": {"notes": ["VASP then ran DD-RSH-CAM on five of the defect's structures and on the perfect cell, with the atoms held. Those are the states that were stable in r²SCAN or might become so, and the hybrid hasn't tested any other charge. The valence-band top is the perfect cell's highest level, moved by DD-RSH-CAM's own step from its k-point to the true top, and the gap of 0.4 eV is DD-RSH-CAM's by our DFT code. The step from the perfect cell's highest filled level to the valence-band top is 0.61 eV, by two DD-RSH-CAM runs in our DFT code on r²SCAN's structures: the perfect supercell at its one k-point, and the crystal's own cell on a k-mesh. Having only one k-point shifts that level, usually downwards through the exact exchange, and counting the step from it cancels that error. DD-RSH-CAM's share of exact exchange falls from 100% at short range to 5% at long range, which is the inverse of the crystal's electronic permittivity, and is half way between at 0.3 Å. Where a band edge is made of d levels whose shell isn't full, DD-RSH-CAM's gap can be far too wide: by 1 to 3 eV in the monoxides from MnO to NiO (Liu et al., 2020, J. Phys.: Condens. Matter 32, 015502). In our tests it is 0.7 eV too wide in TiO₂, whose shell is empty, and in LiCoO₂, whose cobalt has no moment, it is 6.5 eV where HSE06 gives 4.2.", "As the Fermi level rises through the gap, the defect's charge goes from 0 to −1, then −2. (0/−1) isn't settled: at a charge of 0, not every starting structure settled in the search for a distortion that traps its hole. (−1/−2) lies 0.13 eV above the valence-band top and 0.24 eV below the conduction-band bottom. It isn't known whether the defect can turn positive.", "Counting from the valence-band top, the study from r²SCAN's energies, in HSE06's gap of 0.6 eV, has (0/−1) not settled; (−1/−2) at 0.37 eV. That puts (−1/−2) 0.22 eV below HSE06's conduction-band bottom.", "At a charge of −1, it has 2 Ru at 1.97 to 2.03 Å and 4 Al at 2.09 to 2.73 Å, where Al had 5 Ru at 2.57 to 2.72 Å and 5 Al at 2.60 to 2.73 Å (of which 3 Ru are now 3.33 to 3.79 Å away and 2 Al are now 2.83 to 3.38 Å away), and lies 1.2 Å off the site. At a charge of −2, with one unpaired electron and 47% of the atoms' spin on one Ru and one C, it has 2 Ru at 2.00 to 2.09 Å and 4 Al at 2.06 to 2.73 Å, where Al had 5 Ru at 2.57 to 2.72 Å and 5 Al at 2.60 to 2.73 Å (of which 3 Ru are now 3.31 to 3.81 Å away and 2 Al are now 2.81 to 3.39 Å away), and lies 1.2 Å off the site.", "That near the conduction-band bottom, and at so high a charge, (−1/−2) may not lie in the gap at all, given the error of the correction for the cell's size.", "These further numbers aren't settled. By DD-RSH-CAM's own states, at +1, 0, −1, −2 and −3, (0/−1) lies 0.26 eV inside the valence band."]}, "run_times": {"this_property": ["Our DFT code, r²SCAN DFPT permittivity and Born charges with their ground state (6 atoms, 256 k-points, further k-points of its own for the field's response): 14 s on 16 vCPUs (AMD EPYC).", "Our DFT code, RPA@r²SCAN dielectric matrix at one q-point with its ground state (6 atoms, 4 k-points, 740 empty bands, 150 eV screening cutoff): 6 s on 4 vCPUs (AMD EPYC).", "Our DFT code, DD-RSH-CAM single point (6 atoms, 180 k-points): 23 s on 16 vCPUs (AMD EPYC).", "Our DFT code, DD-RSH-CAM's screened stand-in single point with band energies (6 atoms, 180 k-points, bands at 7 k-points): 52 s on 16 vCPUs (AMD EPYC).", "Our DFT code, r²SCAN single point (6 atoms, 5×5×5 k-mesh): 5 s on 4 vCPUs (AMD EPYC).", "Our DFT code, HSE06 single point with band energies (6 atoms, 180 k-points, bands at 7 k-points): 73 s on 16 vCPUs (AMD EPYC).", "Our DFT code, r²SCAN single point with band energies (6 atoms, 256 k-points, bands at 4 k-points): 7 s on 4 vCPUs (AMD EPYC).", "Our DFT code, r²SCAN DFPT Γ-point phonons, permittivity and Born charges with their ground state (6 atoms, 256 k-points, further k-points of its own for the field's response): 17 s on 16 vCPUs (AMD EPYC).", "pydefect, finite-size charge corrections, 27 runs: 2 to 3 s each on 4 vCPUs (AMD EPYC), summing to 64 s.", "Our DFT code, DD-RSH-CAM single point of the perfect supercell for the step to the valence-band top (72 atoms, 1 k-point): 18 s on 16 vCPUs (Intel Xeon).", "Our DFT code, DD-RSH-CAM single point with band edges for the step to the valence-band top (6 atoms, 294 k-points): 13 s on 16 vCPUs (Intel Xeon).", "Its runs, timed or not, include those on the perfect crystal, and the semilocal search for the defect's structures."]}}